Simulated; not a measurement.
{"formula": "Sr2Cu(OH)6", "space_group": "P2_1/c", "property": "lattice thermal conductivity", "of": {"temperature_K": 600}, "method": {"name": "the phonons' Boltzmann equation with three-phonon, four-phonon and isotope scattering but none by spins, and wave-like tunnelling between branches, on forces from r²SCAN", "program": "The DFT code, phono3py 4.13 and FourPhonon 1.3, with our own scripts for the force constants", "known_error": "In our tests near 300 K, some in PBEsol, crystals that were too anharmonic for this method or had imaginary modes came out at 0.3 to 4 times the measured value."}, "notes": ["The forces are those of the antiferromagnetic state that was calculated, at 0 K. Heat that the spins carry is left out, and so is their scattering of phonons. That scattering would lower the lattice's part, above all where the spins are disordered. In our test at 300 K, MnF₂, MnO and MnTe, and NiO and Fe₂O₃ with a U, came out at 0.7 to 1.4 times their measured conductivities, but Cr₂O₃ at 3.4 times.", "Wavevectors q are in the reciprocal axes of the conventional cell.", "The remaining notes are on the crystal's structure and ground state.", "r²SCAN can choose the wrong magnetic order, or give one to a crystal that really has none."], "caution": "Some of these results are doubtful; see the notes after them.", "values": {"conductivity_W_per_m_K": null}, "structure": {"cell": {"a": 5.749, "b": 6.198, "c": 9.673, "beta": 124.34}, "sites": [["Sr", "4e", 0.2888, 0.076, 0.7486], ["Cu", "2a", 0, 0, 0], ["O", "4e", 0.1268, 0.0327, 0.2347], ["O", "4e", 0.1985, 0.7245, 0.0463], ["O", "4e", 0.4434, 0.2374, 0.0648], ["H", "4e", 0.2707, 0.5777, 0.7998], ["H", "4e", 0.2864, 0.7258, -0.0156], ["H", "4e", 0.3174, 0.1651, 0.4748]], "relaxed_in": "r²SCAN", "starting_structure": "a measured one from the Crystallography Open Database"}, "ground_state": {"method": "r²SCAN", "program": "dft", "energy_above_hull_meV_per_atom": 0, "magnetic_order": "antiferromagnetic", "kind_of_order_is_decided_in_this_method": false}, "notes_on_the_results": {"notes": ["The conductivity isn't settled, since in displacements as large as thermal motion's at 600 K the cubic forces are 30.4% of the harmonic ones, and we trust force constants of the lattice at rest only up to 30%. The fitted force constants give no imaginary phonon.", "The calculation gives its phonons a mean width of 29.1% of their frequencies, counting none as over 100%, which is too wide for the method, whose limit is 8%. That width may be the method's error, since the crystal has stiff bonds, with phonons up to 3697 cm⁻¹, and where such bonds swing, as in a molecular ion, this method can overstate four-phonon scattering. Without four-phonon scattering, whose calculated rates are unsure once they are so high, the mean width would be 5.7%. The solution itself came to 1.66 W/(m K), as a mean over directions. That and the figures below may be far off, and count as no values. In our tests, crystals that were too anharmonic mostly came out at 0.4 to 0.9 times their measured conductivities, but CuI at 4 times. The force constants were fitted to the forces in 70 randomly displaced supercells, with Born charges found by perturbation theory with PBEsol+U, on the crystal as relaxed in that, with a U of 7 eV on Cu.", "By direction, the solution came to 1.57 W/(m K) along a, 1.70 along b and 1.74 along c, and its principal values are 1.54, 1.70 and 1.75. The lowest lies 11° from the normal to b and c.", "The heat capacity is 3.35 MJ/(m³ K). In displacements as large as classical thermal motion's, the cubic forces are 30% of the harmonic ones. The strongest bonds set that figure, which says little of a loosely held atom. Over all the modes, most of which carry little heat, the phonons' widths are on average 29.1% of their frequencies, and would be 5.7% without four-phonon scattering. Four-phonon collisions make 34% of the scattering of those that carry the heat.", "Half of the heat is carried by phonons below 48 cm⁻¹, and nine tenths below 121, in a spectrum that reaches 3697 and whose widest gap runs from 1118 to 3366. Half is carried by free paths of over 6.4 nm, in modes that hold 0.41% of the heat capacity. Half is carried by phonons that are faster than 2.8 km/s, and half by those that live longer than 2.2 ps. These medians follow whichever modes still carry the heat, so more scattering can raise them.", "By frequency, in steps of 25 cm⁻¹ from zero, the shares of the heat are 5, 46, 27, 10, 3, 2, 1, 1, 1 and 1%, with 5% above 250. By branch, counted from the lowest at each wavevector, the first 6 carry 32, 24, 26, 4, 2 and 1%, and the other 84 together 12%.", "These are the 8 modes with the largest shares of the heat on this mesh of 147 wavevectors, each with its number of equivalent wavevectors, its frequency, speed and lifetime, and their joint share: branch 3 at q = (0, 1/7, 0), ×2, 41 cm⁻¹, 5.1 km/s, 8.0 ps, 9.2%; branch 1 at q = (0, 1/7, 0), ×2, 22 cm⁻¹, 2.9 km/s, 14 ps, 5.2%; branch 3 at q = (1/7, 0, −1/3), ×2, 60 cm⁻¹, 4.8 km/s, 2.3 ps, 4.0%; branch 3 at q = (1/7, 0, 0), ×2, 45 cm⁻¹, 4.3 km/s, 3.1 ps, 3.6%; branch 3 at q = (1/7, 1/7, 0), ×4, 63 cm⁻¹, 4.6 km/s, 1.6 ps, 3.5%; branch 1 at q = (1/7, 1/7, −1/3), ×4, 38 cm⁻¹, 2.5 km/s, 4.3 ps, 3.3%; branch 2 at q = (1/7, 1/7, 0), ×4, 37 cm⁻¹, 3.0 km/s, 3.2 ps, 3.0%; branch 1 at q = (1/7, 0, 0), ×2, 28 cm⁻¹, 2.9 km/s, 5.2 ps, 2.8%. The modes nearest Γ also stand for the longer waves that the mesh misses, so their shares, and those of the lowest frequencies, depend on the mesh. The four-phonon rates are sampled at random, so the lifetime and share of a mode that is scattered mostly that way can be far off.", "It would be 25% higher without four-phonon scattering, the same with one isotope of each element, and the same by relaxation times. Tunnelling between modes gives 65% of it, or 1.1 W/(m K), which is left out of the shares of the heat above. Our own correction for the longest sound waves, which phono3py's mesh samples poorly, gives 7% of the conductivity. In grains of 100 nm, whose walls scatter every phonon, it is 1.60 W/(m K), or 96% as much. That includes 1.1 W/(m K) of tunnelling, which was calculated again with the walls' scattering added to the modes' widths. Of the heat in those grains, tunnelling aside, half is carried below 52 cm⁻¹ and nine tenths below 133, and the lowest three branches carry 79%. With tunnelling, the conductivity within such a grain is 1.53 W/(m K) along a, 1.60 along b and 1.70 along c. Tunnelling isn't calculated again for the mean values without four-phonon scattering and with one isotope of each element, but is held at 1.1 W/(m K).", "By the fitted force constants, the lowest optical mode at Γ is 93 cm⁻¹, moving the atoms mostly along b, with 40% of its kinetic energy on Cu, 35% on Sr and 23% on O; and the lowest mode of the waves that double the cell, at q = (0, 0, 1/2), is 58 cm⁻¹, moving the atoms mostly along a, with 56% of its kinetic energy on Sr, 25% on O and 18% on Cu. A mode can be low because its atoms are heavy, so these shares needn't show which atom is held most loosely.", "At 600 K its phonons are strongly damped. Heat then also shifts their frequencies, which is left out, and can change the value by a third or more. The widths and the four-phonon share may be too high, and the conductivity too low, since the crystal has stiff bonds, with phonons up to 3697 cm⁻¹, and where such bonds swing, as in a molecular ion, this method can overstate four-phonon scattering. Hydrogen's zero-point motion is large, and its effect on the force constants is left out. In our test, r²SCAN gave LiH 1.5 times its measured conductivity, and NaH 3 times a pressed pellet's.", "A separate calculation of its harmonic spectrum, by frozen waves, found no imaginary mode at its own wavevectors.", "The remaining notes are on the crystal's structure and ground state.", "The magnetic order is undecided, since the lowest states are too close to rank with confidence.", "The gap depends on the order: in r²SCAN and on the same k-points, another state, with a net moment of 1.0 μB per formula unit, has a gap that is 0.14 eV narrower.", "Without a U, the gap in r²SCAN of a compound with moments on an open d shell can be several times too narrow."]}, "run_times": {"this_property": ["Drawing of randomly displaced supercells: 4 s on 4 vCPUs (AMD EPYC).", "r²SCAN single point, 74 runs (spin-polarised): from 14 s (90 atoms, 2×2×2 k-mesh) to 74 s (150 atoms, 12 k-points) on 16 vCPUs, summing to 44 min.", "PBEsol+U single point, 2 runs (30 atoms, 36 k-points, spin-polarised): 14 to 19 s each on 4 vCPUs (Intel Xeon 6975P-C).", "PBEsol+U single point (30 atoms, 140 k-points, spin-polarised): 21 s on 16 vCPUs (Intel Xeon).", "PBEsol+U search for the lowest filling of the orbitals (30 atoms, 12 k-points, spin-polarised, light settings): 15 s on 4 vCPUs (Intel Xeon 6975P-C).", "PBEsol+U relaxation (30 atoms, 36 k-points, spin-polarised, 6 steps): 1.8 min on 4 vCPUs (AMD EPYC 7R43).", "PBEsol+U single point with band energies (30 atoms, 140 k-points, bands at 147 k-points, spin-polarised): 24 s on 16 vCPUs (AMD EPYC).", "PBEsol+U single point with band energies, 2 runs (30 atoms, 140 k-points, spin-polarised): 55 s (bands at 97 k-points) and 1.9 min (bands at 30 k-points) on 4 vCPUs (Intel Xeon).", "PBEsol+U DFPT permittivity and Born charges with their ground state (30 atoms, 60 k-points, further k-points of its own for the field's response, spin-polarised): 73 s on 16 vCPUs (AMD EPYC).", "phono3py and FourPhonon, phonon Boltzmann transport with three-phonon scattering and randomly sampled four-phonon processes, after a fit of force constants to given forces (30 atoms, 147 three-phonon q-points): 8.4 min on 16 vCPUs (AMD EPYC).", "Together these used 15 vCPU-hours."]}}